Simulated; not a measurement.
{"formula": "MgPd3Pt6", "space_group": "P2_1/m", "property": "orbital make-up of the electronic states", "method": {"name": "r²SCAN, with Löwdin's projections of the states", "program": "our DFT code", "known_error": "In our tests on 61 crystals, our DFT code and VASP agreed within 0.05 eV on a centre and 1 point on a share nine times in ten, but another choice of orbitals often changes a share by 10 to 60% of itself, and typically moves a centre by 0.1 eV, or by 0.3 for an early metal's d and 0.7 for a metal's p."}, "notes": ["Our DFT code projects the states on free atoms' orbitals, made orthogonal by Löwdin's method, and our own script averages over energy, so counts and shares are approximate.", "A shell's centre is the mean energy of the middle 80% of its filled states, over all its element's atoms, and its marks are the means around their 10% and 90% points. Its count includes its share of the bonds, so a formally empty shell has one too.", "Energies are from the Fermi level, and states are counted down to −12 eV. A shell may have gaps between its marks, so its centre is a mean and needn't be a level. Weight in a distant band can pull a mark far out, and the centre too.", "Densities of states are of both spins, and are converged to about 5%, except beside narrow peaks and in dips. Those at the Fermi level are averaged over about 0.1 eV, so beside a steep edge they take in its tail.", "The rest of the states lies in shells that aren't named, such as most elements' outer s, or in no orbital, as between the atoms. Most metals' empty p shells aren't projected on, so their neighbours' counts and shares take in part of that weight.", "These states are calculated without spin–orbit coupling, which would split Pt 5d."], "values": {"filled_shells": {"Pd 4d": {"electrons_per_atom": 9.3, "centre_eV": -2.69, "lower_mark_eV": -5.2, "upper_mark_eV": -0.5}, "Pt 5d": {"electrons_per_atom": 9.0, "centre_eV": -3.2, "lower_mark_eV": -5.6, "upper_mark_eV": -0.7}}, "states_at_the_fermi_level_per_eV_per_atom": 1.18, "mean_states_per_eV_per_atom_in_ranges_from_the_fermi_level": {"−1.5 to 0 eV": 1.36, "−0.3 to 0 eV": 1.37, "0 to 0.3 eV": 0.97, "0 to 1.5 eV": 0.47}, "shares_at_the_fermi_level_percent": {"Pt 5d": 60, "Pd 4d": 33, "the rest": 7}, "states_at_the_fermi_level_per_eV_per_atom_of_its_element": {"Pd 4d": 1.31, "Pt 5d": 1.18}}, "structure": {"cell": {"a": 8.783, "b": 3.931, "c": 8.768, "beta": 90.17}, "sites": [["Mg", "2e", 0.1074, 0.25, 0.0546], ["Pd", "2e", 0.2985, 0.25, 0.651], ["Pd", "2e", 0.5034, 0.25, 0.2502], ["Pd", "2e", 0.8978, 0.25, 0.4501], ["Pt", "2e", 0.0019, 0.25, 0.7553], ["Pt", "2e", 0.1986, 0.25, 0.3488], ["Pt", "2e", 0.3987, 0.25, 0.9507], ["Pt", "2e", 0.5987, 0.25, 0.5526], ["Pt", "2e", 0.7038, 0.25, 0.8499], ["Pt", "2e", 0.806, 0.25, 0.1452]], "relaxed_in": "r²SCAN", "starting_structure": "a calculated one from the Alexandria database"}, "ground_state": {"method": "r²SCAN", "program": "our DFT code", "energy_above_hull_meV_per_atom": 41, "magnetic_order": "none"}, "notes_on_the_results": {"notes": ["Within 1.5 eV of the Fermi level the density of states, per eV and atom and averaged over about 0.1 eV, is highest (1.46) at the lower end of that range. Within 1.5 eV of the Fermi level it is lowest (0.24) at the upper end of that range."]}, "run_times": {"this_property": ["Our DFT code, r²SCAN single point with density of states (20 atoms, 144 k-points, 1,088-point k-mesh for the density of states): 2.6 min on 16 vCPUs (Intel Xeon)."]}}